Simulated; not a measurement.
{"stack_from_the_bottom_up": "TiN(001) | Al-terminated CuAl2(110)", "subject": "The electrical resistance and the adhesion of a clean, sharp join of two conductors, as at the floor of a via in a chip's wiring.", "series": ["Sharp joins of CuAl2 and TiN (what changes is their faces or their orientation, and with those the strains of the match)", "Sharp joins with TiN(001) (what changes is the other conductor, and with it the match of the lattices)", "Sharp joins with Al-terminated CuAl2(110) (what changes is the other conductor, and with it the match of the lattices)"], "method": {"structure": "Plane-wave PAW r²SCAN in our DFT code, at 0 K, with a smooth cutoff centred on 510 eV and no spin–orbit coupling. The slab has 203 atoms and 105 Å², with vacuum beyond it and a dipole correction. Its crystals share one plane lattice, at which each bulk was relaxed along the normal. Each lead's outer planes keep that bulk's spacing, and the upper ones move as one block. The rest was relaxed with 8 k-points in the plane and 0.2 eV of Gaussian smearing, without spin.", "search": "The learned potentials PET-MAD-XS and PET-MAD proposed forms, in 1,080 relaxations and short anneals. Those varied each crystal's translation and twin, and the number of each lead's atoms at its face (by whole formula units), which come from or go to its bulk. The first, independent searches ended 0.00 and 0.05 J/m² over PET-MAD's lowest, and others went on from their forms, so a lower one may well exist. r²SCAN relaxed 8 forms, and the lowest that kept both leads' crystals whole is given. The faces, their terminations and orientation, and the repeat were chosen, and not searched. The interfaces were kept sharp, so mixing and reaction weren't tried.", "resistance": "Landauer transmission at zero bias between two semi-infinite perfect crystals, from plane-wave PAW DFT in our DFT code, in r²SCAN, PBEsol and LAK (the meta-GGA of Lebeda, Aschebrock and Kümmel), all on one structure. The junction's potential comes from a slab of 398 atoms, with about 15 Å or more of each crystal, k-points that span 38 Å or more, a Gaussian smearing of 0.1 eV and no search for lower electronic states. Each crystal's potential comes from a bulk run of its own. The plane waves fade out smoothly around 510 eV in r²SCAN, 480 eV in PBEsol and 570 eV in LAK. The conductance per area, G, is averaged over the electrons' energies at 300 K, with the atoms at rest, and is summed over 50 inequivalent k-points in r²SCAN, on a fixed mesh of 12×8. With G₁ and G₂ the perfect crystals' ballistic conductances, the specific resistance is 1/G − (1/G₁ + 1/G₂)/2, a formula that takes the arriving electrons' directions to be randomised. 1 fΩ m² is 10⁻¹⁵ Ω m².", "adhesion": "The work of adhesion parts two materials. A bare lead is left with a perfect, pure face, for which any atoms come from or go to its bulk. Each half keeps the stack's plane lattice, and was shaken and relaxed by r²SCAN, with no search for reconstructions. The energies are single points with 18 k-points and 0.15 eV of smearing, extrapolated to none, each with a search for lower electronic states, which tries other magnetic orders in r²SCAN only. PBEsol and RPBE use r²SCAN's structures, scaled evenly to their own mean volume of the two leads."}, "checks_and_errors": {"resistance": "This method missed its lab check. On sharp joins of 27 pairs of elemental metals, the main method differed from the resistances measured in cold, mostly sputtered multilayers by a factor of 1.8 on average, with 16 too high, and several off by over threefold. A magnet counted by a quarter of the sum of its two spins' resistances. Without the 4 pairs that mix most in those samples the mean factor was 1.6. Where two pairs' measurements differ by over 75%, it ordered them rightly 83% of the time. Through a layer of h-BN it was many orders of magnitude under the one measurement, whose transferred sheet may not have been in clean contact. We found no usable measurement for a conducting liner, a residue or a compound's join. As a second code, SIESTA with TBtrans repeated 88 of our smaller junctions in PBEsol, on the same structures and by the same formula. Of those, 53 had a liner or residue, and 81 were drawn at random. It gave no result on 2 more. It hadn't finished 2 more. Our DFT code's whole resistance differed from SIESTA's by a median 1.9%, and by at most 17%.", "adhesion": "Works of adhesion missed our lab check, on 12 similar pairs, nearly all with Cu. Clean cells at 0 K differed from the measurements, most of which were made hot, by 99% of their size on average (10 too high).", "our_tests_of_these_stacks": "In 12 stacks, longer leads with refined k-points moved the resistance by under 4%, but by 9% through graphene. In eight, denser k-points moved the work by under 1%. Relaxing 4 Å more of each lead moved the work by up to 3%, and the resistance by up to 4% in six joins and by 5, 9 and 21% through three crystalline films. In 12 joins drawn at random, a search of twice the effort from another seed found a form over 0.01 J/m² lower once, by 0.02 J/m². Another orientation can change both values far more. ", "limits": "A real join is often rough, mixed or contaminated. A small repeat has no widely spaced misfit dislocations, and fixes the crystals' orientation and strain."}, "layers_in_r²SCAN": {"lower TiN": {"crystal": "rock salt", "surface_cells": 12, "principal_strains_in_the_plane_percent": [-0.5, -2.1], "strain_along_the_normal_percent": 0.6}, "upper CuAl2": {"crystal": "θ phase", "surface_cells": 5, "principal_strains_in_the_plane_percent": [2.2, 0.5], "strain_along_the_normal_percent": -1.2, "least_angle_between_its_closest_rows_of_metal_atoms_and_those_of_the_crystal_below_deg": 16}, "atoms_added_to_the_lower_and_the_upper_lead's_perfect_face": [0, 3]}, "resistance": {"by_method": {"r²SCAN": {"specific_resistance_fOhm_m2": 2.01, "conductance_per_fOhm_m2": 0.3327, "perfect_crystal's_ballistic_conductance_per_fOhm_m2": {"lower TiN": 1.13, "upper CuAl2": 0.899}, "percent_of_channels_reflected": {"lower TiN": 70.5, "upper CuAl2": 63.0}, "percent_that_must_reflect_for_want_of_a_channel_at_the_same_wavevector_of_this_cell": {"lower TiN": 22.0, "upper CuAl2": 2.0}, "change_in_the_resistance_on_every_other_k_point_percent": 1.6}, "PBEsol": {"specific_resistance_fOhm_m2": 1.92, "conductance_per_fOhm_m2": 0.3439, "perfect_crystal's_ballistic_conductance_per_fOhm_m2": {"lower TiN": 1.12, "upper CuAl2": 0.931}, "percent_of_channels_reflected": {"lower TiN": 69.3, "upper CuAl2": 63.1}, "percent_that_must_reflect_for_want_of_a_channel_at_the_same_wavevector_of_this_cell": {"lower TiN": 18.0, "upper CuAl2": 2.0}, "change_in_the_resistance_on_every_other_k_point_percent": 2.1}, "LAK": {"specific_resistance_fOhm_m2": 2.05, "conductance_per_fOhm_m2": 0.3275, "perfect_crystal's_ballistic_conductance_per_fOhm_m2": {"lower TiN": 1.13, "upper CuAl2": 0.882}, "percent_of_channels_reflected": {"lower TiN": 71.1, "upper CuAl2": 62.9}, "percent_that_must_reflect_for_want_of_a_channel_at_the_same_wavevector_of_this_cell": {"lower TiN": 23.0, "upper CuAl2": 1.0}, "change_in_the_resistance_on_every_other_k_point_percent": 1.5}}, "range_across_methods_as_percent_of_their_mean": 6.1, "what_it_adds_to_a_via_of_10_by_10_nm_in_r²SCAN_ohm": 20.1, "specific_resistance_if_the_join_scattered_every_electron_at_random_from_r²SCAN's_leads_fOhm_m2": 0.999}, "adhesion": {"lower TiN | upper CuAl2": {"work_of_adhesion_J_m2": {"r²SCAN": 1.13, "PBEsol": 1.29, "RPBE": 0.69}, "work_functions_of_the_parted_faces_in_r²SCAN_eV": {"lower half": 2.74, "upper half": 4.39}}}, "other_low_forms": [{"r²SCAN_energy_over_the_given_form_J_m2": 0.035, "r²SCAN_specific_resistance_fOhm_m2": 2.04, "doubts": ["Some of these results are doubtful; see the notes after them."], "notes_on_the_results": {"doubts": ["In r²SCAN: a crystal's potential in the slab strays from its bulk's by over 0.15 eV somewhere, so the slab may be too short."]}}], "with_copper_for_comparison": {"TiN(001) | Cu(111)": {"specific_resistance_fOhm_m2": {"r²SCAN": 1.51, "PBEsol": 1.48, "LAK": 1.51}, "work_of_adhesion_J_m2": {"r²SCAN": 1.32, "PBEsol": 1.43, "RPBE": 0.7}}, "Cu(111) | Al-terminated CuAl2(110)": {"work_of_adhesion_J_m2": {"r²SCAN": 2.43, "PBEsol": 2.59, "RPBE": 1.79}}}, "bonds_and_charges_in_r²SCAN": {"lower TiN | upper CuAl2": {"spacing_of_the_two_first_layers_A": 2.04, "their_ranges_of_heights_A": [0.21, 0.32], "pairs_of_the_two_materials": {"N-Al": {"shortest_A": 1.89, "within_2.3_A": {"per_nm2": 6.7, "mean_A": 2.01}}, "N-Cu": {"shortest_A": 1.94, "within_2.44_A": {"per_nm2": 1.9, "mean_A": 1.95}}, "Ti-Al": {"shortest_A": 2.79, "within_3.19_A": {"per_nm2": 24.8, "mean_A": 2.99}}, "Ti-Cu": {"shortest_A": 2.61, "within_3.32_A": {"per_nm2": 16.2, "mean_A": 3.0}}}, "atoms_at_the_interface": {"lower TiN": {"N": {"atoms": 12}, "Ti": {"atoms": 12}}, "upper CuAl2": {"Al": {"atoms": 7}, "Cu": {"atoms": 2}}}}, "the leads' deeper relaxed planes": {"lower TiN": {"N": {"atoms": 24}, "Ti": {"atoms": 24}}, "upper CuAl2": {"Al": {"atoms": 20}, "Cu": {"atoms": 10}}}}, "notes": ["In r²SCAN, PBEsol and LAK: a crystal's potential in the slab strays from its bulk's by over 0.15 eV somewhere, so the slab may be too short."], "structure": {"about": "The relaxed slab. Its first 48 atoms and its next 35 are perfect crystal, which the lower and the upper lead continue.", "cell_A": [[8.4105, 0.0, 0.0], [-4.3149, 12.4412, 0.0], [0.0, 0.0, 34.0]], "atoms_A": [["N", 2.103, 0.0, 8.629], ["N", 4.187, 2.074, 8.629], ["N", 6.271, 4.147, 8.629], ["N", -0.055, 6.221, 8.629], ["N", 2.03, 8.294, 8.629], ["N", 4.114, 10.368, 8.629], ["N", -0.091, 10.368, 8.629], ["N", 6.308, 0.0, 8.629], ["N", -0.018, 2.074, 8.629], ["N", 2.066, 4.147, 8.629], ["N", 4.15, 6.221, 8.629], ["N", -2.176, 8.294, 8.629], ["Ti", 0.0, 0.0, 8.629], ["Ti", 2.084, 2.074, 8.629], ["Ti", 4.169, 4.147, 8.629], ["Ti", -2.157, 6.221, 8.629], ["Ti", -0.073, 8.294, 8.629], ["Ti", 2.011, 10.368, 8.629], ["Ti", -2.194, 10.368, 8.629], ["Ti", 4.205, 0.0, 8.629], ["Ti", 6.29, 2.074, 8.629], ["Ti", -0.037, 4.147, 8.629], ["Ti", 2.048, 6.221, 8.629], ["Ti", 4.132, 8.294, 8.629], ["N", 0.0, 0.0, 6.5], ["N", 2.084, 2.074, 6.5], ["N", 4.169, 4.147, 6.5], ["N", -2.157, 6.221, 6.5], ["N", -0.073, 8.294, 6.5], ["N", 2.011, 10.368, 6.5], ["N", -2.194, 10.368, 6.5], ["N", 4.205, 0.0, 6.5], ["N", 6.29, 2.074, 6.5], ["N", -0.037, 4.147, 6.5], ["N", 2.048, 6.221, 6.5], ["N", 4.132, 8.294, 6.5], ["Ti", 6.308, 0.0, 6.5], ["Ti", -0.018, 2.074, 6.5], ["Ti", 2.066, 4.147, 6.5], ["Ti", 4.15, 6.221, 6.5], ["Ti", -2.176, 8.294, 6.5], ["Ti", -0.091, 10.368, 6.5], ["Ti", 4.114, 10.368, 6.5], ["Ti", 2.103, 0.0, 6.5], ["Ti", 4.187, 2.074, 6.5], ["Ti", 6.271, 4.147, 6.5], ["Ti", -0.055, 6.221, 6.5], ["Ti", 2.03, 8.294, 6.5], ["Al", -0.004, 0.758, 22.981], ["Al", 4.179, 3.246, 22.981], ["Al", -0.048, 5.734, 22.981], ["Al", 4.136, 8.222, 22.981], ["Al", -0.092, 10.711, 22.981], ["Al", 1.424, 3.192, 24.336], ["Al", 5.607, 5.68, 24.336], ["Al", 1.38, 8.168, 24.336], ["Al", -2.847, 10.656, 24.336], ["Al", 5.651, 0.703, 24.336], ["Al", 2.752, 0.812, 24.336], ["Al", 6.935, 3.3, 24.336], ["Al", 2.708, 5.788, 24.336], ["Al", -1.519, 8.277, 24.336], ["Al", 2.664, 10.765, 24.336], ["Al", 4.179, 3.246, 25.691], ["Al", -0.048, 5.734, 25.691], ["Al", 4.136, 8.222, 25.691], ["Al", -0.092, 10.711, 25.691], ["Al", -0.004, 0.758, 25.691], ["Cu", 6.293, 2.002, 26.438], ["Cu", 2.066, 4.49, 26.438], ["Cu", -2.161, 6.978, 26.438], ["Cu", 2.022, 9.466, 26.438], ["Cu", -2.205, 11.955, 26.438], ["Cu", 4.201, 0.758, 26.427], ["Cu", -0.026, 3.246, 26.427], ["Cu", 4.157, 5.734, 26.427], ["Cu", -0.07, 8.222, 26.427], ["Cu", 4.114, 10.711, 26.427], ["Al", 2.088, 2.002, 27.175], ["Al", 6.271, 4.49, 27.175], ["Al", 2.044, 6.978, 27.175], ["Al", -2.183, 9.466, 27.175], ["Al", 2.0, 11.955, 27.175], ["N", 0.002, 0.02, 15.103], ["N", 2.089, 2.064, 14.991], ["N", 4.174, 4.121, 15.111], ["N", 6.244, 6.212, 15.103], ["N", -0.073, 8.301, 15.057], ["N", 2.01, 10.39, 14.983], ["N", -2.199, 10.354, 14.961], ["N", -0.105, 12.42, 14.991], ["N", 6.292, 2.067, 15.102], ["N", -0.037, 4.162, 15.0], ["N", 2.048, 6.239, 14.978], ["N", 4.123, 8.298, 15.07], ["Ti", 1.945, 12.402, 14.929], ["Ti", -0.054, 2.142, 14.939], ["Ti", 2.0, 4.187, 14.973], ["Ti", 4.118, 6.202, 14.99], ["Ti", -2.152, 8.29, 14.898], ["Ti", -0.049, 10.402, 14.98], ["Ti", 4.06, 10.383, 14.991], ["Ti", -2.149, 12.376, 14.958], ["Ti", 4.233, 1.998, 14.932], ["Ti", 6.338, 4.153, 14.946], ["Ti", -0.035, 6.182, 14.971], ["Ti", 2.0, 8.37, 14.935], ["N", 6.311, 0.004, 12.887], ["N", -0.017, 2.075, 12.877], ["N", 2.069, 4.149, 12.896], ["N", 4.148, 6.219, 12.906], ["N", -2.177, 8.29, 12.863], ["N", -0.092, 10.364, 12.887], ["N", 4.112, 10.372, 12.901], ["N", 2.101, -0.002, 12.889], ["N", 4.189, 2.069, 12.874], ["N", 6.27, 4.145, 12.905], ["N", -0.055, 6.227, 12.891], ["N", 2.027, 8.299, 12.88], ["Ti", 4.191, -0.01, 12.863], ["Ti", 6.289, 2.073, 12.907], ["Ti", -0.022, 4.154, 12.871], ["Ti", 2.059, 6.227, 12.882], ["Ti", 4.13, 8.297, 12.915], ["Ti", -2.205, 10.363, 12.877], ["Ti", 2.019, 10.374, 12.855], ["Ti", 0.016, 0.003, 12.925], ["Ti", 2.089, 2.072, 12.904], ["Ti", 4.158, 4.142, 12.937], ["Ti", 6.239, 6.22, 12.92], ["Ti", -0.075, 8.297, 12.896], ["N", 4.206, 0.001, 10.74], ["N", 6.29, 2.076, 10.762], ["N", -0.036, 4.147, 10.745], ["N", 2.048, 6.22, 10.756], ["N", 4.131, 8.293, 10.761], ["N", -2.195, 10.367, 10.753], ["N", 2.011, 10.369, 10.741], ["N", 0.001, 0.0, 10.765], ["N", 2.085, 2.074, 10.758], ["N", 4.169, 4.148, 10.77], ["N", -2.158, 6.22, 10.766], ["N", -0.073, 8.293, 10.755], ["Ti", 2.098, 0.003, 10.769], ["Ti", 4.192, 2.078, 10.772], ["Ti", 6.268, 4.149, 10.779], ["Ti", -0.059, 6.22, 10.767], ["Ti", 2.028, 8.293, 10.768], ["Ti", 4.11, 10.37, 10.764], ["Ti", -0.088, 10.367, 10.754], ["Ti", 6.312, 0.003, 10.772], ["Ti", -0.022, 2.072, 10.772], ["Ti", 2.071, 4.145, 10.771], ["Ti", 4.155, 6.216, 10.775], ["Ti", -2.175, 8.291, 10.772], ["Al", -0.009, 0.309, 17.072], ["Al", 4.195, 3.783, 17.078], ["Al", -0.098, 8.283, 17.133], ["Al", 4.121, 8.287, 17.106], ["Cu", -2.203, 12.175, 18.072], ["Cu", 0.025, 2.927, 17.953], ["Cu", 2.053, 4.361, 18.051], ["Cu", 1.995, 9.275, 17.956], ["Cu", 4.129, 10.578, 18.088], ["Cu", 4.183, 1.018, 17.941], ["Cu", -0.062, 5.837, 18.05], ["Cu", 4.133, 5.953, 18.097], ["Cu", -0.144, 10.635, 18.048], ["Al", 1.93, 11.884, 18.522], ["Al", 2.124, 2.042, 19.382], ["Al", 6.365, 4.362, 18.656], ["Al", 2.0, 6.966, 19.172], ["Al", -2.196, 9.516, 19.147], ["Al", 7.677, 1.924, 20.129], ["Al", 3.562, 4.49, 20.1], ["Al", -0.847, 7.087, 20.074], ["Al", 3.429, 9.397, 20.15], ["Al", -0.709, 11.984, 20.092], ["Al", -3.679, 11.988, 20.126], ["Al", 4.932, 2.074, 20.109], ["Al", 0.562, 4.479, 20.079], ["Al", 4.8, 7.089, 20.19], ["Al", 0.625, 9.445, 20.114], ["Al", 2.086, 1.998, 21.881], ["Al", 6.236, 4.457, 21.387], ["Al", 2.071, 7.007, 21.736], ["Al", -2.204, 9.439, 21.739], ["Al", 2.035, 11.998, 21.318], ["Cu", 4.238, 0.721, 22.218], ["Cu", -0.061, 3.291, 22.218], ["Cu", 4.173, 5.69, 22.266], ["Cu", -0.066, 8.22, 22.239], ["Cu", 4.092, 10.75, 22.261], ["Cu", -2.186, 11.928, 22.229], ["Cu", 6.294, 1.999, 22.23], ["Cu", 2.045, 4.514, 22.219], ["Cu", -2.147, 6.918, 22.226], ["Cu", 2.009, 9.535, 22.231], ["Cu", -2.195, 9.992, 16.871], ["Al", -2.168, 6.525, 17.089], ["Al", 2.109, 2.044, 16.881], ["Cu", 2.01, 6.611, 16.896], ["Al", 6.282, 2.011, 17.19]]}, "run_times": ["r²SCAN relaxation of a bulk crystal, in our DFT code (2 atoms): 6 s on 8 vCPUs (AMD EPYC).", "r²SCAN relaxation of a bulk crystal, in our DFT code (6 atoms): 15 s on 16 vCPUs (AMD EPYC).", "r²SCAN relaxation of the bulk crystals on their common plane lattice, in our DFT code (6 atoms): 68 s on 16 vCPUs (AMD EPYC 9R45).", "search for the stack's forms with the learned potentials PET-MAD-XS and PET-MAD, 4 runs (203 to 206 atoms): 1,059 to 2,842 s each on 16 vCPUs (AMD EPYC, Intel Xeon).", "r²SCAN relaxation of the stack, in our DFT code, 8 runs (200 to 206 atoms): 214 to 1,094 s each on 32 vCPUs (AMD EPYC, AMD EPYC 9755, Intel Xeon).", "r²SCAN single point of a strained bulk crystal, in our DFT code, 2 runs (2 to 6 atoms): 67 to 162 s each on 16 vCPUs (AMD EPYC, Intel Xeon).", "r²SCAN single point, in our DFT code, 2 runs (203 atoms): 84 to 87 s each on one H100.", "r²SCAN relaxation of one of the parted halves, in our DFT code (120 atoms): 86 s on 32 vCPUs (AMD EPYC).", "r²SCAN single point, in our DFT code (120 atoms): 1,018 s on 32 vCPUs (Intel Xeon).", "PBEsol relaxation of a bulk crystal, in our DFT code, 2 runs (2 to 6 atoms): 9 to 13 s each on 16 vCPUs (AMD EPYC).", "PBEsol single point, in our DFT code (120 atoms): 760 s on 32 vCPUs (Intel Xeon).", "RPBE relaxation of a bulk crystal, in our DFT code, 2 runs (2 to 6 atoms): 12 to 21 s each on 16 vCPUs (AMD EPYC).", "RPBE single point, in our DFT code, 2 runs (120 to 203 atoms): 31 to 44 s each on one H100.", "r²SCAN relaxation of one of the parted halves, in our DFT code (80 atoms): 116 s on 16 vCPUs (Intel Xeon).", "r²SCAN single point, in our DFT code (80 atoms): 866 s on 16 vCPUs (Intel Xeon).", "PBEsol single point, in our DFT code (80 atoms): 551 s on 16 vCPUs (Intel Xeon).", "RPBE single point, in our DFT code (80 atoms): 293 s on 16 vCPUs (AMD EPYC).", "PBEsol single point, in our DFT code (203 atoms): 50 s on one H100.", "PBEsol single point of a strained bulk crystal, in our DFT code (6 atoms): 100 s on 16 vCPUs (Intel Xeon).", "RPBE single point of a strained bulk crystal, in our DFT code (6 atoms): 47 s on 16 vCPUs (AMD EPYC).", "r²SCAN transmission in our DFT code, 2 runs (398 atoms): 185 to 187 s each on one H100.", "PBEsol transmission in our DFT code (398 atoms): 169 s on one H100.", "LAK transmission in our DFT code (398 atoms): 223 s on one H100."]}